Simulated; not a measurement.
{"formula": "CaRh2O4", "space_group": "Pnma", "property": "relaxed structure and formation energy", "method": {"name": "r²SCAN", "program": "dft", "known_error": "On oxides and halides in our tests, it missed measured formation enthalpies by 0.07 eV per atom and volumes by 1% on average. Its competing phases and elements may have used any of our builds. Put on one zero, their energies agreed within 0.13 meV per atom in nine of ten, but about one magnetic run in fifty ended in another state."}, "notes": ["A learned potential took the relaxation's first steps, and DFT finished it. No distortion of lower symmetry was looked for, except any that an order of spins or orbitals brings, so the crystal may be unstable against one.", "The hull is built from a list of measured and predicted phases of these elements, in the same method. Most of those were relaxed by a learned potential and then loosely by DFT, which in a few left the potential's cell as it was.", "In our tests the cohesive energies of 22 transition metals missed by 0.4 eV per atom on average, and a compound carries its elements' errors in proportion.", "A label such as Rh1 counts that element's sites, in the structure's order.", "The formation energy is relative to fcc Ca, fcc Rh and O₂ molecules.", "In our tests on compounds of Rh, Ir, Pd, Pt or Au with oxygen or a halogen, the gap in r²SCAN was typically 30 to 50% narrower than HSE06's, which may itself be too wide."], "structure": {"cell": {"a": 9.027, "b": 3.116, "c": 10.775}, "sites": [["Ca", "4c", 0.2348, 0.25, 0.161], ["Rh", "4c", 0.0529, 0.25, 0.3838], ["Rh", "4c", 0.0911, 0.25, 0.9019], ["O", "4c", 0.0878, 0.25, 0.5733], ["O", "4c", 0.307, 0.25, 0.8323], ["O", "4c", 0.3818, 0.25, 0.5275], ["O", "4c", 0.4597, 0.25, 0.2888]], "relaxed_in": "r²SCAN", "before_relaxation": {"source": "a measured one from the Crystallography Open Database", "space_group": "Pnma", "cell": {"a": 9.035, "b": 3.034, "c": 10.706}, "sites": [["Ca", "4c", 0.2381, 0.25, 0.1599], ["Rh", "4c", 0.0563, 0.25, 0.3849], ["Rh", "4c", 0.0864, 0.25, 0.8999], ["O", "4c", 0.085, 0.25, 0.5726], ["O", "4c", 0.3015, 0.25, 0.8378], ["O", "4c", 0.3825, 0.25, 0.5236], ["O", "4c", 0.4688, 0.25, 0.2886]]}}, "values": {"formation_energy_eV_per_atom": -1.662, "energy_above_hull_meV_per_atom": 0, "cohesive_energy_eV_per_atom": 5.14, "band_gap_eV": 1.22, "gap_is_direct": true, "least_direct_gap_eV": 1.22, "density_g_per_cm3": 6.79, "volume_Å3_per_atom": 10.83, "magnetic_order": "none", "dimensions_of_bonding": 3, "is_polar": false, "nearest_neighbours_Å": {"Rh–O": 2.03, "Ca–O": 2.37}, "neighbours": {"Ca": "8 O at 2.37 to 2.54 Å", "Rh1 and Rh2": "6 O at 2.03 to 2.09 Å [RhO₆ octahedron, angles 81 to 100°]", "O1, O2 and O3": "3 Rh at 2.04 to 2.09 Å and 2 Ca at 2.37 to 2.45 Å", "O4": "3 Rh (2 at 2.03 and 1 at 2.04 Å) and 2 Ca at 2.45 and 2.54 Å"}, "shortest_distances_of_other_pairs_Å": {"Ca–Rh": 2.91, "Rh–Rh": 3.1, "Ca–Ca": 3.12}, "lowest_mixture_of_other_formulas": [{"formula": "CaRh3O6", "space_group": "P2_1/c", "share_of_atoms": 0.714, "formation_energy_eV_per_atom": -1.457, "structure_is_by_analogy": true}, {"formula": "CaRh3O4", "space_group": "Pm-3n", "share_of_atoms": 0.191, "formation_energy_eV_per_atom": -1.416, "structure_is_from": "Alexandria"}, {"formula": "CaO", "space_group": "Fm-3m", "share_of_atoms": 0.095, "formation_energy_eV_per_atom": -3.219, "structure_is_from": "the Materials Project"}], "energy_above_that_mixture_meV_per_atom": -45}, "measured": ["Measured at an unlisted temperature: a = 9.035 Å, b = 3.034 Å and c = 10.706 Å (Yamaura et al., Chemistry of Materials, 2004; COD 4000544). The relaxed volume is 3.3% larger. In the measured cell, the relaxed fractional coordinates put every atom within 0.09 Å of its measured place.", "Measured: volume 10.48 Å³/atom (diffraction)."], "notes_on_the_results": {"notes": ["Through its 8 O, Ca shares faces with 2 Ca and 2 Rh, edges with 5 Rh, and corners with 2 Ca and 8 Rh. Through its 6 O, Rh1 shares faces with 2 Ca, edges with 4 Rh, and corners with 6 Ca and 4 Rh (Rh–O–Rh 118 to 130°). Through its 6 O, Rh2 shares edges with 5 Ca and 4 Rh, and corners with 2 Ca and 4 Rh (Rh–O–Rh 118 to 130°).", "Learned potentials relaxed some other structures of this formula and put them higher, and DFT didn't calculate them. The nearest is in space group Fd-3m, and is estimated to lie about 65 meV per atom higher.", "The relaxed crystal is itself among the listed phases, one from the Materials Project, and the Materials Project or the COD lists a sample in its space group.", "No moments survive from a start with parallel spins.", "The band gap is direct, at Γ. The valence bands are as high at a point near k = (0.33, 0, 0), to within 0.01 eV. Here k is in the reciprocal axes of the conventional cell."]}, "run_times": {"relaxation_and_ground_state": ["The learned potential PET-MAD, first guess at the structure, which DFT may not use (28 atoms): 17 s on 4 vCPUs (Intel Xeon).", "r²SCAN single point, 2 runs (28 atoms): 23 s (40 k-points, spin-polarised) and 27 s (120 k-points) on 4 vCPUs.", "r²SCAN relaxation (28 atoms, 40 k-points, 5 steps): 18 s on 4 vCPUs (Intel Xeon 6975P-C).", "r²SCAN single point with band energies, 2 runs (28 atoms, 40 k-points): 49 s (bands at 11 k-points) and 1.9 min (bands at 74 k-points) on 4 vCPUs (AMD EPYC).", "Together these used 17 vCPU-minutes."]}}